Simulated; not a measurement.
{"formula": "Eu2O2(SO4)", "space_group": "C2/c", "property": "relaxed structure and ground state", "method": {"name": "optB86b-vdW", "program": "VASP 6.6.1", "in_general": "The crystal is relaxed with density functional theory in VASP, a plane-wave PAW code, using optB86b-vdW, a nonlocal van der Waals functional, with spin. DFT starts from a learned potential's guess (PET-MAD or PET-OMat) where that lies near the starting structure, and from the starting structure too where the guess goes far. A few collinear magnetic orders are tried wherever a moment survives, and the relaxation keeps the starting symmetry unless such an order lowers it. All this is at 0 K, for perfectly ordered crystals, without zero-point energy, spin–orbit coupling or a Hubbard U. VASP gives the energies, forces and stresses, and our own optimiser moves the atoms and the cell, with the stress corrected for the finite cutoff.", "caveats": ["The ground state's runs didn't search the filling of the open d or f shell, so a state of lower energy, perhaps with a gap, may have been missed."]}, "caution": "Some of these results are doubtful; see the notes after them.", "values": {"volume_Å3_per_atom": 12.48, "density_g_per_cm3": 6.39, "formation_energy_eV_per_atom": -2.527, "band_gap_eV": 0.0, "magnetic_order": "ferromagnetic", "net_spin_moment_μB_per_formula_unit": 12.0, "largest_atomic_spin_moment_μB": 6.04}, "structure": {"cell": {"a": 13.654, "b": 4.222, "c": 8.187, "beta": 107.84}, "sites": [["Eu", "8f", 0.1696, 0.0098, 0.0843], ["S", "4e", 0, 0.4452, 0.25], ["O", "8f", 0.001, 0.2361, 0.3986], ["O", "8f", 0.0945, 0.3571, 0.7966], ["O", "8f", 0.2449, 0.4809, 0.6225]], "relaxed_in": "optB86b-vdW", "starting_structure": "a measured one from the Crystallography Open Database", "before_relaxation": {"space_group": "C2/c", "cell": {"a": 13.67, "b": 4.193, "c": 8.139, "beta": 107.46}, "sites": [["Eu", "8f", 0.1698, 0.0046, 0.0847], ["S", "4e", 0, 0.4598, 0.25], ["O", "8f", 0.0003, 0.2309, 0.3951], ["O", "8f", 0.0925, 0.3553, 0.7958], ["O", "8f", 0.2461, 0.4889, 0.6237]]}}, "measured": ["Measured at an unlisted temperature: a = 13.670 Å, b = 4.193 Å, c = 8.139 Å and β = 107.46° (Zeitschrift für anorganische und allgemeine Chemie 628, 2171, 2002; COD 1531329). The relaxed volume is 0.9% larger. In the measured cell, the relaxed fractional coordinates put every atom within 0.07 Å of its measured place."], "notes_on_the_results": {"notes": ["Relaxed Eu₂O₂(SO₄): space group C2/c, 18 atoms in the primitive cell, 12.48 Å³ per atom, 6.39 g/cm³", "Neighbours: Eu has 8 O at 2.29 to 2.75 Å [1 more O at 3.12 Å]. S has 4 O (2 at 1.49 and 2 at 1.50 Å). O1 has 1 S at 1.50 Å and 2 Eu at 2.56 Å. O2 has 1 S at 1.49 Å and 2 Eu at 2.70 and 2.75 Å. O3 has 4 Eu (1 at 2.29, 2 at 2.33 and 1 at 2.36 Å). The shortest Eu–Eu distance is 3.56 Å.", "Formation energy: −2.527 eV per atom, from bcc Eu (space group Im-3m, antiferromagnetic in optB86b-vdW), orthorhombic S₈ (space group Fddd) and O₂ molecules.", "A moment of about 6 μB marks Eu as trivalent, or nearly so. The real trivalent ion has no moment in its ground state, since its orbital moment, which is left out here, cancels its spin. Functionals also tend to put its one empty majority-spin 4f level too low, which can make a gap far too narrow.", "Magnetism: undecided, since the lowest states are too close to rank with confidence. One has opposed spins and no net moment, and the results here are for another, which is ferromagnetic, with a net moment of 12.00 μB per formula unit (μ₀M = 1.245 T). The moments within atomic spheres, whose radii are about 0.4 of each atom's shortest bond and so grow with it, are Eu 6.04, O3 −0.25 μB.", "This is the lowest state found from 11 collinear starts. On the structure relaxed from parallel spins, rougher runs with fewer k-points give the states these energies in meV per Eu, by the share of Eu–Eu pairs that are opposed: parallel, 0; none at 3.56 Å, none at 3.60 Å and all at 4.41 Å, +2.0; half at 3.56 Å, half at 3.60 Å and half at 4.41 Å, +75; all at 3.56 Å, none at 3.60 Å and all at 4.41 Å, +91. With the full k-points, and relaxed only where that promised a gain, the best other state lies 1.3 meV per Eu higher. The list leaves out further states, from +92 up.", "Band gap (optB86b-vdW): none, as the valence and conduction bands overlap, by at least 0.12 eV. The density of states at the Fermi level, averaged over about 0.1 eV, is 1.01 per eV per atom. Its spin polarisation is 100%, in favour of the majority spin. It is a half-metal: the minority spin has a gap of 5.08 eV, with the Fermi level 1.14 eV above the gap's lower edge. But optB86b-vdW puts europium's filled 4f states too high, which often closes a gap, and makes what is said of the two spins unreliable. The electrons here nearly fill whole bands, so the real crystal may well be a semiconductor."], "on_the_method": {"caveats": ["A moment of about 6 μB marks Eu as trivalent, or nearly so. The real trivalent ion has no moment in its ground state, since its orbital moment, which is left out here, cancels its spin. Functionals also tend to put its one empty majority-spin 4f level too low, which can make a gap far too narrow.", "The density of states at the Fermi level, averaged over about 0.1 eV, is 1.01 per eV per atom. Its spin polarisation is 100%, in favour of the majority spin. It is a half-metal: the minority spin has a gap of 5.08 eV, with the Fermi level 1.14 eV above the gap's lower edge. But optB86b-vdW puts europium's filled 4f states too high, which often closes a gap, and makes what is said of the two spins unreliable."]}}, "run_times": {"this_calculation": ["VASP, optB86b-vdW single point, 17 runs (spin-polarised): from 1.9 min (18 atoms, 24 k-points, light settings) to 39 min (18 atoms, 72 k-points, light settings) on 32 vCPUs, summing to 2.9 h.", "The learned potential PET-OMat, finite-difference Hessian to precondition DFT's relaxation (18 atoms): 11 s on 4 vCPUs (AMD EPYC).", "VASP, optB86b-vdW relaxation (18 atoms, 108 k-points, spin-polarised, 5 steps): 24 min on 32 vCPUs (AMD EPYC).", "VASP, optB86b-vdW single point with band energies (18 atoms, 240 k-points, bands at 206 k-points, spin-polarised): 15 min on 32 vCPUs (AMD EPYC).", "Together these used 112 vCPU-hours."]}}